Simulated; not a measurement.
{"formula": "Na3B3O4(OH)4", "space_group": "Cc", "property": "relaxed structure and formation energy", "method": {"name": "r²SCAN", "program": "dft", "known_error": "On oxides and halides in our tests, it missed measured formation enthalpies by 0.07 eV per atom and volumes by 1% on average. Its competing phases and elements may have used any of our builds. Put on one zero, their energies agreed within 0.13 meV per atom in nine of ten, but about one magnetic run in fifty ended in another state."}, "notes": ["The hull is built from a list of measured and predicted phases of these elements, in the same method. Most of those were relaxed by a learned potential and then loosely by DFT, which in a few left the potential's cell as it was.", "The formation energy leaves out zero-point energy, which matters with so much hydrogen.", "A label such as Na1 counts that element's sites, in the structure's order.", "The formation energy is relative to bcc Na, H₂ molecules, α-rhombohedral B and O₂ molecules.", "Our list of phases has no other structure of this formula, so none was compared.", "The gap in r²SCAN is typically 20 to 30% too narrow, by our tests."], "values": {"formation_energy_eV_per_atom": -1.994, "energy_above_hull_meV_per_atom": 1, "cohesive_energy_eV_per_atom": 4.99, "band_gap_eV": 5.48, "gap_is_direct": false, "least_direct_gap_eV": 5.51, "density_g_per_cm3": 2.29, "volume_Å3_per_atom": 9.38, "magnetic_order": "none", "dimensions_of_bonding": 3, "is_polar": true, "nearest_neighbours_Å": {"H–O": 0.98, "B–O": 1.34, "Na–O": 2.28}, "neighbours": {"Na1": "7 O at 2.31 to 2.75 Å", "Na2": "6 O (5 at 2.32 to 2.49 and 1 at 2.97 Å) [1 more O at 3.39 Å]", "Na3": "5 O at 2.28 to 2.63 Å [1 more O at 3.08 Å]", "H1 and H3": "1 O at 0.98 to 1.01 Å, facing 1 O at 1.60 to 1.69 Å (O–H···O 168 to 177°)", "H2 and H4": "1 O at 0.98 to 0.99 Å, facing 1 O at 1.78 Å (O–H···O 164 to 178°)", "B1 and B3": "4 O at 1.44 to 1.50 Å", "B2": "3 O (1 at 1.34, 1 at 1.39 and 1 at 1.40 Å)", "O1": "1 H at 0.98 Å, 1 B at 1.48 Å and 3 Na (1 at 2.37, 1 at 2.40 and 1 at 2.75 Å)", "O2": "1 H at 1.01 Å, 1 B at 1.50 Å and 1 Na at 2.51 Å", "O3, O5 and O6": "2 B at 1.39 to 1.49 Å (123° apart) and 2 Na at 2.30 to 2.47 Å", "O4": "1 B at 1.34 Å and 2 Na at 2.28 and 2.97 Å", "O7 and O8": "1 H at 0.98 to 0.99 Å, 1 B at 1.47 to 1.48 Å and 3 Na at 2.32 to 2.68 Å"}, "shortest_distances_of_other_pairs_Å": {"Na–B": 2.8, "Na–Na": 3.47}, "lowest_mixture_of_other_formulas": [{"formula": "Na3B3O5(OH)2", "space_group": "Pnma", "share_of_atoms": 0.667, "formation_energy_eV_per_atom": -2.179, "structure_is_from": "the Materials Project"}, {"formula": "NaB(OH)4", "space_group": "P2_1/c", "share_of_atoms": 0.333, "formation_energy_eV_per_atom": -1.625, "structure_is_from": "the Materials Project"}], "energy_above_that_mixture_meV_per_atom": 1}, "measured": ["Measured at 293 K: a = 12.827 Å, b = 7.728 Å, c = 6.969 Å and β = 98.16° (Andrieux et al., Inorganic Chemistry, 2010; COD 4315732). The relaxed volume is 1.2% smaller. In the measured cell, the relaxed fractional coordinates put every atom but H within 0.05 Å of its measured place, and every H within 0.26 Å. A measured place of H is often rough, above all where it was found with X-rays, which hardly see H and put it too near the atom that it is bonded to.", "Measured: volume 9.50 Å³/atom (293 K, diffraction)."], "structure": {"cell": {"a": 12.804, "b": 7.696, "c": 6.932, "beta": 98.44}, "sites": [["Na", "4a", 0, 0.0122, 0], ["Na", "4a", 0.09, 0.4079, 0.4232], ["Na", "4a", 0.3447, 0.0905, 0.5342], ["H", "4a", 0.0459, 0.2728, 0.8571], ["H", "4a", 0.1473, 0.0405, 0.3159], ["H", "4a", 0.206, 0.2256, 0.8372], ["H", "4a", 0.3812, 0.2492, 0.8915], ["B", "4a", 0.1977, 0.2181, 0.1355], ["B", "4a", 0.2868, 0.4874, 0.6909], ["B", "4a", 0.3973, 0.2387, 0.1906], ["O", "4a", 0.1187, 0.1465, 0.2502], ["O", "4a", 0.1616, 0.1682, 0.9273], ["O", "4a", 0.1956, 0.4109, 0.1528], ["O", "4a", 0.2811, 0.3139, 0.7], ["O", "4a", 0.3003, 0.1469, 0.2062], ["O", "4a", 0.3846, 0.4294, 0.2186], ["O", "4a", 0.4352, 0.2119, 1.0004], ["O", "4a", 0.4769, 0.1684, 0.3455]], "relaxed_in": "r²SCAN", "before_relaxation": {"source": "a measured one from the Crystallography Open Database", "space_group": "Cc", "cell": {"a": 12.827, "b": 7.728, "c": 6.969, "beta": 98.16}, "sites": [["Na", "4a", 0, 0.0166, 0], ["Na", "4a", 0.0925, 0.4057, 0.4238], ["Na", "4a", 0.3443, 0.0907, 0.5296], ["H", "4a", 0.03, 0.2902, 0.8518], ["H", "4a", 0.1424, 0.0596, 0.2917], ["H", "4a", 0.1953, 0.2182, 0.8512], ["H", "4a", 0.3951, 0.2447, 0.9087], ["B", "4a", 0.1996, 0.218, 0.1317], ["B", "4a", 0.2885, 0.4885, 0.6874], ["B", "4a", 0.3985, 0.2387, 0.1869], ["O", "4a", 0.1203, 0.1471, 0.2461], ["O", "4a", 0.1639, 0.1683, 0.9252], ["O", "4a", 0.1974, 0.4103, 0.149], ["O", "4a", 0.2825, 0.3155, 0.6936], ["O", "4a", 0.302, 0.1465, 0.202], ["O", "4a", 0.386, 0.4285, 0.2174], ["O", "4a", 0.4376, 0.2133, 0.9981], ["O", "4a", 0.4778, 0.1672, 0.3408]]}}, "notes_on_the_results": {"notes": ["DFT reaches this structure both by itself and after a learned potential has taken the relaxation's first steps. No distortion of lower symmetry was looked for, except any that an order of spins or orbitals brings, so the crystal may be unstable against one.", "Through its 7 O, Na1 shares edges with 3 Na and 3 B, and corners with 4 Na and 3 B. Through its 6 O, Na2 shares edges with 2 Na and 2 B, and corners with 5 Na (Na–O–Na 100 to 129°) and 4 B. Through its 5 O, Na3 shares edges with 1 Na and 2 B, and corners with 5 Na (Na–O–Na 93 to 171°) and 3 B. Through its 4 O, B1 shares edges with 2 Na, and corners with 4 Na and 2 B (B–O–B 123°). Through its 3 O, B2 shares an edge with 1 Na, and corners with 4 Na and 2 B (B–O–B 123°). Through its 4 O, B3 shares edges with 4 Na, and corners with 2 Na and 2 B (B–O–B 123°).", "The relaxed crystal is itself among the listed phases, one from the Materials Project, and the Materials Project or the COD lists a sample in its space group.", "No moments survive from a start with parallel spins.", "The band gap is indirect, from a point near k = (0, 0.39, 0) to Γ. The least direct gap lies at Γ. Here k is in the reciprocal axes of the conventional cell."]}, "run_times": {"relaxation_and_ground_state": ["The learned potential PET-MAD, first guess at the structure, which DFT may not use (36 atoms): 16 s on 4 vCPUs (Intel Xeon).", "r²SCAN single point, 3 runs (36 atoms): from 13 s (30 k-points, spin-polarised) to 18 s (135 k-points) on 16 vCPUs (AMD EPYC), summing to 45 s.", "r²SCAN relaxation, 2 runs (36 atoms): 12 s (30 k-points, 5 steps) and 14 s (24 k-points, 8 steps) on 16 vCPUs (AMD EPYC).", "r²SCAN single point with band energies, 2 runs (36 atoms, 30 k-points): 11 s (bands at 15 k-points) and 19 s (bands at 75 k-points) on 16 vCPUs (AMD EPYC).", "Together these used 28 vCPU-minutes."]}}